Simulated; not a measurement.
{"pair": "Sb–Os", "atomic_numbers": [51, 76], "series": ["Short-range repulsion between Sb and another atom", "Short-range repulsion between Os and another atom"], "about": "The energy of two neutral atoms as they're pushed together, over that of the separate atoms in the same method. It sets how an ion scatters and slows in plasma etching, sputtering and implantation. Each value is that of the lowest electronic state found with the nuclei at rest. A real collision can be too fast to stay in that state, and can eject electrons, and in a solid the neighbours change the last few eV.", "method": "All-electron calculations in PySCF, spin-unrestricted, with scalar relativity (spin-free X2C), Gaussian nuclei, density fitting and no spin–orbit coupling. The basis is Dyall's uncontracted all-electron triple-zeta one, to which we added even-tempered diffuse functions, and d and f functions in its gaps. It has no counterpoise correction. Of the functionals, r²SCAN is the main one, and only ωB97M-V has a term for dispersion.", "search": "At each distance r²SCAN searched the spins and the numbers of filled σ, π, δ and φ orbitals, in the like double-zeta basis, with real orbitals and the symmetry C2v. It moved one electron at a time, tried the neighbouring distances' configurations and orbitals, and tried opposite spins on the two atoms. The other methods ranked up to twelve of its configurations within 2 eV of its lowest, in that basis. Its own lowest few and each of theirs were then run in the triple-zeta basis, where each method gives its lowest. They all start from r²SCAN's orbitals, so they can miss a state that it puts higher or lacks, as where Hartree–Fock would part the two spins further, or slide into another of the same symmetry. No solution's stability was tested, so one may be a saddle point, and too high. For each free atom, up to eight within 2 eV were run in every method. A d-block atom was also run from every high-spin filling of its s and d orbitals, and of their hybrids. Under about 100 eV, Hartree–Fock then made a like search of its own for the pair, and gives the lower of its two results. MP2 and CCSD(T) weren't run on that search's states.", "correlated_methods": "CCSD(T) is unrestricted MP2 in the triple-zeta basis, plus the difference between CCSD(T) and MP2 in the double-zeta one, without its highest empty orbitals. For the pair it's the lowest over the configurations that are lowest in r²SCAN, ωB97M-V or MP2. A run with an amplitude over 0.6 has broken down, and isn't counted, for the pair or for an atom. CCSD(T) also needs the same Hartree–Fock determinant in both bases. So under 100 eV it isn't given where a jump in the difference between their MP2 correlation energies suggests otherwise, as at about 0.2% of points. MP2 and CCSD(T) correlate the outer 43 of the 127 electrons, and are given only at distances where a gap still lies between those and the rest. In MP2 tests of four heavy pairs that freeze shallow shells, that raised the repulsion by up to 4% at 20 to 110 eV, and by up to 16% at a few eV.", "formulas": "ZBL, Kr–C and Molière aren't calculations of this pair. They're the general screened Coulomb formulas that simulators of sputtering and implantation use, with the last two on Firsov's screening length, as in SDTrimSP's manual (Mutzke et al., report IPP 2019-02).", "numerical_checks": "A sample of 89 pairs was searched again, about twice as widely. Atoms with open d shells are the hardest to search, and there is one such atom in 39 of those pairs, and two in 14. Of the sample's 1845 distances, the second search was over 0.05 eV lower at 5 (at worst by 0.08 eV, for Mg–La at 2.2 Å, or 4% of its energy of 2.11 eV), and the first at 4 (at worst by 0.12 eV, for Br–Zr at 2 Å, or 7.1% of its energy of -1.67 eV). At 24 test geometries of 12 pairs, a much finer grid, exact integrals on the same density, and dropping fewer nearly dependent functions each moved r²SCAN's repulsion by at most 0.004 eV, and at most 0.7%.", "lab_check": "This sort of pair hasn't been checked against measurements, which we have only for pairs of noble gases. Pairs of noble gases missed our check against 26 curves of 14 pairs, which were fitted to the scattering of fast beams between 1954 and 1974, and mostly come from one review (Leonas, Sov. Phys. Usp. 15, 266 (1973)). At the middles of those curves, from 0.4 to 78 eV, r²SCAN's closest approach is off by a mean 5.4% (the mark was 5%, the signed mean is +3.7% and the worst 13%), CCSD(T)'s by 5.4% and the ZBL formula's by 9.7%. In its changes between pairs, of a mean 0.61 Å, r²SCAN is off by 21% (the mark was a third), with the right sign in 219 of the 222 over 0.1 Å.", "doubts": ["All the methods lack spin–orbit coupling, which is strong in Os. In rough tests of six pairs with W, Pt, Pb or Bi (smeared r²SCAN without spin, in the double-zeta basis), it raised the repulsion by 8 to 48% at 2 to 5 eV, and moved it by up to 5% near 35 eV, and by at most 0.6% over 200 eV. So the last few eV are probably too low, and the free atom's spin needn't be the real one's."], "free_atoms_in_r²SCAN": {"Sb": {"spin": 3, "highest_filled_level_eV": -5.83}, "Os": {"spin": 4, "highest_filled_level_eV": -5.02}}, "energies_eV": [{"distance_Å": 0.4, "r²SCAN": 8420.5, "LDA": 8398.3, "PBE0": 8414.9, "ωB97M-V": 8419.8, "Hartree–Fock": 8430.8, "ZBL": 9302.4, "Kr–C": 8094.1, "Molière": 9814.8}, {"distance_Å": 0.45, "r²SCAN": 5839.1, "LDA": 5821.4, "PBE0": 5835.4, "ωB97M-V": 5839.4, "Hartree–Fock": 5848.4, "MP2": 5848.1, "CCSD(T)": 5848.7, "ZBL": 6550.8, "Kr–C": 5627.1, "Molière": 7088.5}, {"distance_Å": 0.5, "r²SCAN": 4183.9, "LDA": 4169.6, "PBE0": 4181.6, "ωB97M-V": 4185.0, "Hartree–Fock": 4193.4, "ZBL": 4719.3, "Kr–C": 4001.1, "Molière": 5196.5}, {"distance_Å": 0.6, "r²SCAN": 2304.4, "LDA": 2292.9, "PBE0": 2302.9, "ωB97M-V": 2305.5, "Hartree–Fock": 2314.8, "ZBL": 2582.0, "Kr–C": 2133.4, "Molière": 2883.2}, {"distance_Å": 0.7, "r²SCAN": 1322.3, "LDA": 1312.8, "PBE0": 1321.3, "ωB97M-V": 1323.4, "Hartree–Fock": 1332.2, "ZBL": 1489.4, "Kr–C": 1199.5, "Molière": 1648.4}, {"distance_Å": 0.8, "r²SCAN": 780.3, "LDA": 772.9, "PBE0": 779.8, "ωB97M-V": 781.3, "Hartree–Fock": 788.9, "ZBL": 893.8, "Kr–C": 700.3, "Molière": 962.5}, {"distance_Å": 0.9, "r²SCAN": 479.4, "LDA": 473.2, "PBE0": 479.0, "ωB97M-V": 480.2, "Hartree–Fock": 486.9, "ZBL": 553.7, "Kr–C": 419.9, "Molière": 571.1}, {"distance_Å": 1.0, "r²SCAN": 304.0, "LDA": 298.6, "PBE0": 303.7, "ωB97M-V": 304.7, "Hartree–Fock": 310.8, "MP2": 302.8, "CCSD(T)": 304.9, "ZBL": 352.3, "Kr–C": 256.8, "Molière": 343.1}, {"distance_Å": 1.1, "r²SCAN": 195.7, "LDA": 190.9, "PBE0": 195.6, "ωB97M-V": 196.5, "Hartree–Fock": 202.4, "MP2": 194.4, "CCSD(T)": 196.6, "ZBL": 229.6, "Kr–C": 159.3, "Molière": 208.2}, {"distance_Å": 1.2, "r²SCAN": 126.7, "LDA": 122.6, "PBE0": 126.8, "ωB97M-V": 127.5, "Hartree–Fock": 133.5, "MP2": 125.3, "CCSD(T)": 127.4, "ZBL": 152.8, "Kr–C": 99.95, "Molière": 127.4}, {"distance_Å": 1.3, "r²SCAN": 82.43, "LDA": 78.69, "PBE0": 82.58, "ωB97M-V": 83.23, "Hartree–Fock": 89.12, "MP2": 80.8, "CCSD(T)": 82.9, "ZBL": 103.6, "Kr–C": 63.26, "Molière": 78.49}, {"distance_Å": 1.4, "r²SCAN": 52.86, "LDA": 49.54, "PBE0": 53.07, "ωB97M-V": 53.78, "Hartree–Fock": 59.47, "MP2": 51.25, "CCSD(T)": 53.22, "ZBL": 71.53, "Kr–C": 40.32, "Molière": 48.65}, {"distance_Å": 1.5, "r²SCAN": 33.71, "LDA": 30.71, "PBE0": 33.95, "ωB97M-V": 34.6, "Hartree–Fock": 40.05, "MP2": 32.16, "CCSD(T)": 33.97, "ZBL": 50.16, "Kr–C": 25.85, "Molière": 30.31}, {"distance_Å": 1.6, "r²SCAN": 20.56, "LDA": 17.87, "PBE0": 20.72, "ωB97M-V": 21.26, "Hartree–Fock": 26.14, "MP2": 19.45, "CCSD(T)": 20.78, "ZBL": 35.67, "Kr–C": 16.65, "Molière": 18.97}, {"distance_Å": 1.8, "r²SCAN": 5.615, "LDA": 3.314, "PBE0": 5.834, "ωB97M-V": 6.315, "Hartree–Fock": 10.73, "MP2": 5.32, "CCSD(T)": 5.888, "ZBL": 18.7, "Kr–C": 6.992, "Molière": 7.512}, {"distance_Å": 2.0, "r²SCAN": -0.447, "LDA": -2.498, "PBE0": -0.167, "ωB97M-V": 0.314, "Hartree–Fock": 4.055, "MP2": -0.758, "CCSD(T)": -0.087, "ZBL": 10.18, "Kr–C": 2.975, "Molière": 3.013}, {"distance_Å": 2.2, "r²SCAN": -2.457, "LDA": -4.311, "PBE0": -2.128, "ωB97M-V": -1.643, "Hartree–Fock": 1.154, "MP2": -2.682, "CCSD(T)": -2.03, "ZBL": 5.706, "Kr–C": 1.278, "Molière": 1.22}], "closest_approach": {"about": "The turning point of a head-on collision with that energy in the centre-of-mass frame, by interpolating each method's energies.", "values": [{"energy_eV": 1, "distance_Å": {"r²SCAN": 1.929, "LDA": 1.858, "PBE0": 1.94, "ωB97M-V": 1.962, "MP2": 1.917, "CCSD(T)": 1.943, "ZBL": 2.842, "Kr–C": 2.259, "Molière": 2.244}, "formulas'_errors_in_%_of_r²SCAN's_distance": {"ZBL": 47.4, "Kr–C": 17.1, "Molière": 16.4}, "of_the_methods_but_Hartree–Fock": {"spread_in_%_of_r²SCAN's_distance": 5.4, "against_ZBL": "all stop the atoms closer together"}}, {"energy_eV": 3, "distance_Å": {"r²SCAN": 1.864, "LDA": 1.807, "PBE0": 1.87, "ωB97M-V": 1.885, "Hartree–Fock": 2.053, "MP2": 1.856, "CCSD(T)": 1.872, "ZBL": 2.431, "Kr–C": 1.998, "Molière": 2.001}, "formulas'_errors_in_%_of_r²SCAN's_distance": {"ZBL": 30.4, "Kr–C": 7.2, "Molière": 7.4}, "of_the_methods_but_Hartree–Fock": {"spread_in_%_of_r²SCAN's_distance": 4.1, "against_ZBL": "all stop the atoms closer together"}}, {"energy_eV": 10, "distance_Å": {"r²SCAN": 1.721, "LDA": 1.686, "PBE0": 1.724, "ωB97M-V": 1.732, "Hartree–Fock": 1.815, "MP2": 1.714, "CCSD(T)": 1.725, "ZBL": 2.006, "Kr–C": 1.717, "Molière": 1.738}, "formulas'_errors_in_%_of_r²SCAN's_distance": {"ZBL": 16.6, "Kr–C": -0.2, "Molière": 1.0}, "of_the_methods_but_Hartree–Fock": {"spread_in_%_of_r²SCAN's_distance": 2.6, "against_ZBL": "all stop the atoms closer together"}}, {"energy_eV": 30, "distance_Å": {"r²SCAN": 1.525, "LDA": 1.505, "PBE0": 1.526, "ωB97M-V": 1.531, "Hartree–Fock": 1.568, "MP2": 1.514, "CCSD(T)": 1.526, "ZBL": 1.652, "Kr–C": 1.466, "Molière": 1.502}, "formulas'_errors_in_%_of_r²SCAN's_distance": {"ZBL": 8.4, "Kr–C": -3.8, "Molière": -1.5}, "of_the_methods_but_Hartree–Fock": {"spread_in_%_of_r²SCAN's_distance": 1.7, "against_ZBL": "all stop the atoms closer together"}}, {"energy_eV": 100, "distance_Å": {"r²SCAN": 1.255, "LDA": 1.246, "PBE0": 1.255, "ωB97M-V": 1.257, "Hartree–Fock": 1.271, "MP2": 1.252, "CCSD(T)": 1.257, "ZBL": 1.309, "Kr–C": 1.2, "Molière": 1.25}, "formulas'_errors_in_%_of_r²SCAN's_distance": {"ZBL": 4.3, "Kr–C": -4.4, "Molière": -0.4}, "of_the_methods_but_Hartree–Fock": {"spread_in_%_of_r²SCAN's_distance": 0.9, "against_ZBL": "all stop the atoms closer together"}}, {"energy_eV": 300, "distance_Å": {"r²SCAN": 1.003, "LDA": 0.999, "PBE0": 1.003, "ωB97M-V": 1.003, "Hartree–Fock": 1.008, "MP2": 1.002, "CCSD(T)": 1.004, "ZBL": 1.037, "Kr–C": 0.968, "Molière": 1.027}, "formulas'_errors_in_%_of_r²SCAN's_distance": {"ZBL": 3.4, "Kr–C": -3.5, "Molière": 2.4}, "of_the_methods_but_Hartree–Fock": {"spread_in_%_of_r²SCAN's_distance": 0.5, "against_ZBL": "all stop the atoms closer together"}}, {"energy_eV": 1000, "distance_Å": {"r²SCAN": 0.752, "LDA": 0.751, "PBE0": 0.752, "ωB97M-V": 0.752, "Hartree–Fock": 0.754, "ZBL": 0.777, "Kr–C": 0.733, "Molière": 0.793}, "formulas'_errors_in_%_of_r²SCAN's_distance": {"ZBL": 3.4, "Kr–C": -2.5, "Molière": 5.4}, "of_the_methods_but_Hartree–Fock": {"spread_in_%_of_r²SCAN's_distance": 0.2, "against_ZBL": "all stop the atoms closer together"}}, {"energy_eV": 3000, "distance_Å": {"r²SCAN": 0.554, "LDA": 0.554, "PBE0": 0.554, "ωB97M-V": 0.554, "Hartree–Fock": 0.555, "ZBL": 0.574, "Kr–C": 0.545, "Molière": 0.593}, "formulas'_errors_in_%_of_r²SCAN's_distance": {"ZBL": 3.6, "Kr–C": -1.8, "Molière": 7.0}, "of_the_methods_but_Hartree–Fock": {"spread_in_%_of_r²SCAN's_distance": 0.1, "against_ZBL": "all stop the atoms closer together"}}]}, "momentum_transfer_cross_section": {"about": "The classical scattering integral of 1 − cos θ over the impact area, at that energy in the centre-of-mass frame, by our own quadrature. A calculated curve counts only where it's positive, so the pair's attraction is left out. The nuclear stopping is the energy that the moving atom loses to one at rest, integrated over the impact area, and so is that area times half its loss in a head-on collision. It's for the elements' mean masses, and leaves out electronic stopping.", "values": [{"energy_eV": 100, "area_Å²": {"r²SCAN": 5.65, "LDA": 5.56, "PBE0": 5.66, "ωB97M-V": 5.68, "MP2": 5.6, "CCSD(T)": 5.66, "ZBL": 6.17, "Kr–C": 5.1, "Molière": 5.46}, "formulas'_errors_in_%_of_r²SCAN's_area": {"ZBL": 9.2, "Kr–C": -9.9, "Molière": -3.4}, "nuclear_stopping": {"Sb on Os": {"energy_in_the_laboratory_eV": 164, "eV_Å²": {"r²SCAN": 441.0, "ZBL": 482.0}}, "Os on Sb": {"energy_in_the_laboratory_eV": 256, "eV_Å²": {"r²SCAN": 690.0, "ZBL": 753.0}}}}, {"energy_eV": 300, "area_Å²": {"r²SCAN": 3.71, "LDA": 3.68, "PBE0": 3.71, "ωB97M-V": 3.72, "MP2": 3.7, "CCSD(T)": 3.72, "ZBL": 3.94, "Kr–C": 3.4, "Molière": 3.77}, "formulas'_errors_in_%_of_r²SCAN's_area": {"ZBL": 6.0, "Kr–C": -8.4, "Molière": 1.6}, "nuclear_stopping": {"Sb on Os": {"energy_in_the_laboratory_eV": 492, "eV_Å²": {"r²SCAN": 869.0, "ZBL": 922.0}}, "Os on Sb": {"energy_in_the_laboratory_eV": 769, "eV_Å²": {"r²SCAN": 1360.0, "ZBL": 1440.0}}}}, {"energy_eV": 1000, "area_Å²": {"r²SCAN": 2.14, "LDA": 2.13, "PBE0": 2.14, "ωB97M-V": 2.14, "ZBL": 2.27, "Kr–C": 2.02, "Molière": 2.33}, "formulas'_errors_in_%_of_r²SCAN's_area": {"ZBL": 6.4, "Kr–C": -5.6, "Molière": 8.9}, "nuclear_stopping": {"Sb on Os": {"energy_in_the_laboratory_eV": 1640, "eV_Å²": {"r²SCAN": 1670.0, "ZBL": 1770.0}}, "Os on Sb": {"energy_in_the_laboratory_eV": 2562, "eV_Å²": {"r²SCAN": 2610.0, "ZBL": 2770.0}}}}, {"energy_eV": 3000, "area_Å²": {"r²SCAN": 1.21, "LDA": 1.2, "PBE0": 1.2, "ωB97M-V": 1.21, "ZBL": 1.28, "Kr–C": 1.15, "Molière": 1.36}, "formulas'_errors_in_%_of_r²SCAN's_area": {"ZBL": 6.6, "Kr–C": -4.4, "Molière": 13.2}, "nuclear_stopping": {"Sb on Os": {"energy_in_the_laboratory_eV": 4920, "eV_Å²": {"r²SCAN": 2820.0, "ZBL": 3010.0}}, "Os on Sb": {"energy_in_the_laboratory_eV": 7687, "eV_Å²": {"r²SCAN": 4410.0, "ZBL": 4700.0}}}}]}, "electronic_states": {"about": "In r²SCAN. The screening is the energy as a share of the bare nuclei's repulsion. The spin is the excess of electrons with one spin over those with the other, or 2S. Where S² is well over S(S + 1), the determinant mixes several spin states, and its spin needn't be the true ground state's. Other methods' spins are given where their lowest configuration's differs. A dipole is positive if the second atom's end is. The next configuration's energy is over the lowest's, and is given only where one that was run lies within 1 eV. It has to differ in its numbers of σ, π, δ or φ electrons, or of doubly filled orbitals.", "values": [{"distance_Å": 0.4, "screening": 0.0603, "electrons": "43 σ, 52 π, 24 δ, 8 φ", "S²": 0.76, "highest_filled_level_eV": -5.34, "dipole_D": 2.07, "next_configuration_eV": 0.56, "starts_tried": 13}, {"distance_Å": 0.45, "screening": 0.0471, "electrons": "44 σ, 52 π, 24 δ, 7 φ", "S²": 1.16, "highest_filled_level_eV": -5.51, "dipole_D": 1.78, "next_configuration_eV": 0.73, "starts_tried": 21}, {"distance_Å": 0.5, "screening": 0.0375, "electrons": "45 σ, 52 π, 24 δ, 6 φ", "S²": 1.75, "highest_filled_level_eV": -5.68, "dipole_D": 3.04, "next_configuration_eV": 0.83, "starts_tried": 21}, {"distance_Å": 0.6, "screening": 0.0248, "electrons": "46 σ, 52 π, 24 δ, 5 φ", "S²": 0.75, "highest_filled_level_eV": -3.1, "dipole_D": -0.14, "starts_tried": 12}, {"distance_Å": 0.7, "screening": 0.0166, "electrons": "46 σ, 53 π, 24 δ, 4 φ", "S²": 0.76, "highest_filled_level_eV": -2.51, "dipole_D": -3.21, "starts_tried": 13}, {"distance_Å": 0.8, "screening": 0.0112, "electrons": "46 σ, 53 π, 24 δ, 4 φ", "S²": 0.76, "highest_filled_level_eV": -3.21, "dipole_D": -2.74, "starts_tried": 13}, {"distance_Å": 0.9, "screening": 0.00773, "electrons": "46 σ, 53 π, 24 δ, 4 φ", "S²": 0.76, "highest_filled_level_eV": -4.13, "dipole_D": -2.05, "next_configuration_eV": 0.76, "starts_tried": 9}, {"screening": 0.00545, "electrons": "46 σ, 53 π, 24 δ, 4 φ", "S²": 0.76, "highest_filled_level_eV": -4.56, "dipole_D": -1.39, "spin_in_other_methods": {"Hartree–Fock": 3}, "next_configuration_eV": 0.36, "starts_tried": 9}, {"distance_Å": 1.1, "screening": 0.00386, "electrons": "46 σ, 53 π, 24 δ, 4 φ", "S²": 0.76, "highest_filled_level_eV": -4.39, "dipole_D": -0.96, "spin_in_other_methods": {"Hartree–Fock": 3}, "next_configuration_eV": 0.59, "starts_tried": 10}, {"distance_Å": 1.2, "screening": 0.00272, "electrons": "46 σ, 53 π, 24 δ, 4 φ", "S²": 0.76, "highest_filled_level_eV": -4.08, "dipole_D": -0.71, "spin_in_other_methods": {"Hartree–Fock": 3}, "starts_tried": 28}, {"distance_Å": 1.3, "screening": 0.00192, "electrons": "47 σ, 52 π, 24 δ, 4 φ", "S²": 0.75, "highest_filled_level_eV": -3.69, "dipole_D": -1.93, "next_configuration_eV": 0.02, "starts_tried": 44}, {"distance_Å": 1.4, "screening": 0.00133, "electrons": "47 σ, 52 π, 24 δ, 4 φ", "S²": 0.76, "highest_filled_level_eV": -4.67, "dipole_D": -1.51, "starts_tried": 30}, {"distance_Å": 1.5, "screening": 0.000906, "electrons": "47 σ, 52 π, 24 δ, 4 φ", "S²": 0.76, "highest_filled_level_eV": -4.7, "dipole_D": -1.34, "next_configuration_eV": 0.62, "starts_tried": 34}, {"distance_Å": 1.6, "screening": 0.000589, "electrons": "48 σ, 52 π, 23 δ, 4 φ", "S²": 0.76, "highest_filled_level_eV": -5.11, "dipole_D": -0.2, "starts_tried": 31}, {"distance_Å": 1.8, "screening": 0.000181, "electrons": "48 σ, 52 π, 23 δ, 4 φ", "S²": 0.77, "highest_filled_level_eV": -4.97, "dipole_D": 0.01, "starts_tried": 26}, {"distance_Å": 2.0, "screening": -1.6e-05, "electrons": "48 σ, 52 π, 23 δ, 4 φ", "S²": 0.81, "highest_filled_level_eV": -4.73, "dipole_D": -0.02, "spin_in_other_methods": {"Hartree–Fock": 5}, "next_configuration_eV": 0.63, "starts_tried": 27}, {"distance_Å": 2.2, "screening": -9.69e-05, "electrons": "48 σ, 52 π, 23 δ, 4 φ", "S²": 1.01, "highest_filled_level_eV": -4.6, "dipole_D": -0.03, "spin_in_other_methods": {"Hartree–Fock": 5}, "next_configuration_eV": 0.27, "starts_tried": 33}]}, "convergence_with_the_basis": [{"distance_Å": 0.6, "r²SCAN_eV": {"double_zeta": 2334.6, "triple_zeta": 2304.4, "quadruple_zeta": 2295.8}, "triple_over_quadruple_in_%": 0.4}, {"distance_Å": 1.0, "r²SCAN_eV": {"double_zeta": 310.1, "triple_zeta": 304.0, "quadruple_zeta": 302.0}, "triple_over_quadruple_in_%": 0.7}, {"distance_Å": 1.5, "r²SCAN_eV": {"double_zeta": 34.51, "triple_zeta": 33.71, "quadruple_zeta": 33.45}, "triple_over_quadruple_in_%": 0.8}, {"distance_Å": 1.8, "r²SCAN_eV": {"double_zeta": 5.819, "triple_zeta": 5.615, "quadruple_zeta": 5.538}, "triple_over_quadruple_in_%": 1.4}], "against_VASP": {"about": "How close VASP's PAW files can come. These are other runs than those above: r²SCAN without spin and with Fermi smearing of 0.3 eV, for the pair and its atoms, so that both codes treat spin and occupations alike. The values are free energies. VASP had its PBE-made files, a cubic box of 11 Å and the stated cutoff. Its error is against PySCF with all electrons, and includes those of its frozen cores, its overlapping spheres, its cutoff and its box, and that of PySCF's basis. The box's reached 3.5% in tests with Cs, at 3 eV. VASP's error is given as a percentage only where the all-electron repulsion is over 3 eV. A null is a run that didn't converge or finish, as VASP's may not where its spheres overlap far.", "values": [{"distance_Å": 1.1, "all_electrons_eV": 192.9, "VASP_eV": {"Sb and Os at 400 eV": 59.88, "Sb and Os_pv at 400 eV": 67.98, "Sb_sv_GW and Os_sv_GW at 900 eV": 219.5}, "error_in_%": {"Sb and Os at 400 eV": -69.0, "Sb and Os_pv at 400 eV": -64.8, "Sb_sv_GW and Os_sv_GW at 900 eV": 13.8}}, {"distance_Å": 1.2, "all_electrons_eV": 123.9, "VASP_eV": {"Sb and Os at 400 eV": 46.8, "Sb and Os_pv at 400 eV": 53.48, "Sb_sv_GW and Os_sv_GW at 900 eV": 136.3}, "error_in_%": {"Sb and Os at 400 eV": -62.2, "Sb and Os_pv at 400 eV": -56.8, "Sb_sv_GW and Os_sv_GW at 900 eV": 10.1}}, {"distance_Å": 1.3, "all_electrons_eV": 79.55, "VASP_eV": {"Sb and Os at 400 eV": 36.22, "Sb and Os_pv at 400 eV": 42.09, "Sb_sv_GW and Os_sv_GW at 900 eV": 84.78}, "error_in_%": {"Sb and Os at 400 eV": -54.5, "Sb and Os_pv at 400 eV": -47.1, "Sb_sv_GW and Os_sv_GW at 900 eV": 6.6}}, {"distance_Å": 1.4, "all_electrons_eV": 50.48, "VASP_eV": {"Sb and Os at 400 eV": 27.22, "Sb and Os_pv at 400 eV": 32.12, "Sb_sv_GW and Os_sv_GW at 900 eV": 52.49}, "error_in_%": {"Sb and Os at 400 eV": -46.1, "Sb and Os_pv at 400 eV": -36.4, "Sb_sv_GW and Os_sv_GW at 900 eV": 4.0}}, {"distance_Å": 1.5, "all_electrons_eV": 31.1, "VASP_eV": {"Sb and Os at 400 eV": 19.28, "Sb and Os_pv at 400 eV": 23.01, "Sb_sv_GW and Os_sv_GW at 900 eV": 31.89}, "error_in_%": {"Sb and Os at 400 eV": -38.0, "Sb and Os_pv at 400 eV": -26.0, "Sb_sv_GW and Os_sv_GW at 900 eV": 2.5}}, {"distance_Å": 1.6, "all_electrons_eV": 17.92, "VASP_eV": {"Sb and Os at 400 eV": 12.24, "Sb and Os_pv at 400 eV": 14.82, "Sb_sv_GW and Os_sv_GW at 900 eV": 18.28}, "error_in_%": {"Sb and Os at 400 eV": -31.7, "Sb and Os_pv at 400 eV": -17.3, "Sb_sv_GW and Os_sv_GW at 900 eV": 2.0}}, {"distance_Å": 1.8, "all_electrons_eV": 3.16, "VASP_eV": {"Sb and Os at 400 eV": 1.931, "Sb and Os_pv at 400 eV": 2.861, "Sb_sv_GW and Os_sv_GW at 900 eV": 3.216}, "error_in_%": {"Sb and Os at 400 eV": -38.9, "Sb and Os_pv at 400 eV": -9.5, "Sb_sv_GW and Os_sv_GW at 900 eV": 1.8}}, {"distance_Å": 2.0, "all_electrons_eV": -2.882, "VASP_eV": {"Sb and Os at 400 eV": -3.185, "Sb and Os_pv at 400 eV": -2.958, "Sb_sv_GW and Os_sv_GW at 900 eV": -2.911}}, {"distance_Å": 2.2, "all_electrons_eV": -4.872, "VASP_eV": {"Sb and Os at 400 eV": -4.952, "Sb and Os_pv at 400 eV": -4.911, "Sb_sv_GW and Os_sv_GW at 900 eV": -4.896}}, {"distance_Å": 2.4, "all_electrons_eV": -5.053, "VASP_eV": {"Sb and Os at 400 eV": -5.062, "Sb and Os_pv at 400 eV": -5.057, "Sb_sv_GW and Os_sv_GW at 900 eV": -5.062}}]}, "run_times": ["a free atom's levels in PySCF, in r²SCAN and then Hartree–Fock, to choose its frozen core, 2 runs (1 atoms): 17 to 20 s each on 16 vCPUs (AMD EPYC).", "all-electron runs of a free atom in PySCF: a search of its configurations in r²SCAN, and then LDA, PBE0, ωB97M-V, Hartree–Fock, MP2 and CCSD(T), 2 runs (1 atoms): 137 to 362 s each on 16 vCPUs (AMD EPYC).", "all-electron runs of the pair at each distance in PySCF: a search of its configurations in r²SCAN, and then LDA, PBE0, ωB97M-V, Hartree–Fock, MP2 and CCSD(T) (2 atoms): 10,480 s on 32 vCPUs (Intel Xeon).", "a search of the pair's configurations, in all-electron Hartree–Fock in PySCF (2 atoms): 10,509 s on 32 vCPUs (AMD EPYC).", "all-electron runs of a free atom in PySCF, from each high-spin filling of its s and d orbitals: r²SCAN, LDA, PBE0, ωB97M-V, Hartree–Fock, MP2 and CCSD(T) (1 atoms): 756 s on 16 vCPUs (AMD EPYC).", "all-electron r²SCAN single points without spin in PySCF, of the pair and its atoms (2 atoms): 588 s on 16 vCPUs (Intel Xeon)."]}